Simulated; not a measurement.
{"material": "amorphous Al₀.₆Y₀.₄O₁.₅ on GaAs", "family": "amorphous insulators on silicon, germanium and other cubic channels", "design": {"channel": "GaAs", "host": "Al", "guest": "Y", "share": 0.4, "nitrogen": 0}, "what": "one cell of amorphous Al₀.₆Y₀.₄O₁.₅", "formula": "Al26Y18O66", "method": "Quenched from the melt with the learned potential PET-MAD, which also gave the vibrations, and relaxed with its cell in r²SCAN (our DFT code). The gap with vibrations is from one snapshot, so its difference from the gap at rest is noisy. A gap is at Γ. It passes over one filled level for every 20 anions, and up to as many empty ones that are spread over fewer than ten atoms. The optical permittivity is from r²SCAN in VASP.", "check_against_measurements": {"summary": "This method failed its check, against internal photoemission from one group on 12 channels and photoemission from seven groups on silicon. Between channels, a change in the insulator's conduction edge over the channel's valence edge was 0.68 eV off (root mean square), where 0.5 was allowed and predicting no change gives 0.70. A change of insulator was 0.69 eV off for electrons, against 0.64, and 0.87 for holes, against 0.92. Without silica, both were about twice as far off as predicting no change. Against internal photoemission, the conduction edges of insulators other than silica lay 0.5 eV too low on silicon, on average, and 0.5 eV too high on germanium. Barriers for holes were 0.7 eV too high on average, and Al₂O₃'s and HfO₂'s on silicon 0.9 to 2.3 eV too high. Nine of the alloy channels weren't compared, SiGe among them. The channel's gap, which the barrier for electrons subtracts, is unchecked, as are the density, the permittivity and the bonds.", "properties": {}}, "caveats": ["By our own rule, a cell is partly crystallised if its cations' strongest Bragg peak is over half a perfect crystal's. Glassy ones have 0.15 to 0.4 of it, and some lie between.", "The hybrid's gaps of these glasses can miss those of real films by about 2 eV either way. Silica's is 9.9 eV against a measured 8.9 (Afanas'ev and Stesmans, 2000)."], "quench_ps": 14.1, "partly_crystallised": false, "density_g_cm3": 3.862, "optical_permittivity_zz": 3.129, "gap_ev": {"r2scan": 4.44, "hse06": 5.471, "dielectric_dependent_pbe0": 6.879, "dielectric_dependent_pbe0_with_vibrations": 6.614}, "cations": {"Al": {"anions_around": 4.154, "median_bond_angstrom": 1.767}, "Y": {"anions_around": 6.667, "median_bond_angstrom": 2.312}}, "largest_force_left_ev_angstrom": 0.028, "structure_from_learned_potential": {"lattice_angstrom": [[11.322, 0.0, 0.0], [0.0, 11.322, 0.0], [0.0, 0.0, 11.322]], "sites_fractional": [["O", 0.443, 0.7323, 0.3238], ["O", 0.2734, 0.6006, 0.4383], ["O", 0.8157, 0.9752, 0.7514], ["Y", 0.9973, 0.1314, 0.2108], ["O", 0.4361, 0.9712, 0.3616], ["Al", 0.2069, 0.3725, 0.15], ["O", 0.3751, 0.0135, 0.621], ["O", 0.158, 0.7293, 0.2798], ["O", 0.8374, 0.97, 0.5137], ["Y", 0.0051, 0.5536, 0.3316], ["O", 0.5941, 0.053, 0.5601], ["Al", 0.0727, 0.8606, 0.2438], ["O", 0.2085, 0.9132, 0.7445], ["O", 0.1442, 0.9887, 0.1944], ["Al", 0.7557, 0.2771, 0.1615], ["O", 0.385, 0.2227, 0.7247], ["Al", 0.3465, 0.3422, 0.6391], ["Al", 0.8719, 0.5354, 0.0434], ["Al", 0.906, 0.8825, 0.405], ["Al", 0.1335, 0.2054, 0.9691], ["Al", 0.8247, 0.3305, 0.4147], ["O", 0.2599, 0.1295, 0.9172], ["O", 0.6391, 0.2793, 0.7154], ["Al", 0.8265, 0.521, 0.6972], ["O", 0.2613, 0.9018, 0.9982], ["O", 0.4075, 0.7741, 0.7324], ["O", 0.3968, 0.1826, 0.4286], ["O", 0.1198, 0.1692, 0.3528], ["O", 0.1389, 0.6633, 0.7529], ["O", 0.0475, 0.801, 0.0972], ["O", 0.2883, 0.4632, 0.7162], ["Al", 0.0782, 0.6413, 0.0808], ["O", 0.7795, 0.151, 0.0666], ["O", 0.5801, 0.4777, 0.008], ["O", 0.9704, 0.467, 0.6729], ["O", 0.0634, 0.875, 0.4087], ["Al", 0.5615, 0.5726, 0.1411], ["Y", 0.5348, 0.1176, 0.7508], ["Y", 0.7165, 0.3068, 0.9015], ["O", 0.2813, 0.3936, 0.0125], ["Y", 0.379, 0.7627, 0.9315], ["O", 0.837, 0.4848, 0.3871], ["O", 0.768, 0.651, 0.9908], ["O", 0.6711, 0.3159, 0.4503], ["O", 0.8485, 0.6736, 0.6938], ["Y", 0.1763, 0.4967, 0.8765], ["O", 0.1465, 0.5131, 0.1848], ["Al", 0.455, 0.0552, 0.4909], ["Y", 0.6049, 0.0392, 0.0635], ["O", 0.9294, 0.6218, 0.164], ["O", 0.1086, 0.2917, 0.8435], ["O", 0.2271, 0.6517, 0.0135], ["O", 0.4108, 0.0952, 0.1115], ["Y", 0.3181, 0.6265, 0.2061], ["Al", 0.3215, 0.8717, 0.6521], ["O", 0.521, 0.6556, 0.5457], ["Y", 0.6965, 0.6268, 0.4278], ["Al", 0.66, 0.5685, 0.9114], ["Al", 0.5339, 0.8598, 0.3142], ["O", 0.8581, 0.2119, 0.8347], ["O", 0.463, 0.4868, 0.2262], ["O", 0.1926, 0.2846, 0.588], ["Al", 0.5435, 0.7217, 0.6834], ["Y", 0.4907, 0.3315, 0.3539], ["O", 0.938, 0.2685, 0.5065], ["Y", 0.4515, 0.31, 0.062], ["O", 0.9072, 0.9125, 0.2526], ["O", 0.6147, 0.8938, 0.1875], ["O", 0.5614, 0.1967, 0.9365], ["Al", 0.9414, 0.7181, 0.5809], ["Al", 0.1685, 0.751, 0.436], ["O", 0.6017, 0.2703, 0.1912], ["O", 0.468, 0.3867, 0.55], ["Al", 0.0935, 0.8105, 0.7689], ["O", 0.5953, 0.6738, 0.8226], ["O", 0.1025, 0.4211, 0.4192], ["O", 0.4668, 0.681, 0.0783], ["Al", 0.6209, 0.3684, 0.5906], ["Al", 0.6829, 0.9277, 0.5426], ["Y", 0.296, 0.103, 0.2768], ["Al", 0.1068, 0.921, 0.0138], ["Al", 0.3518, 0.0272, 0.9849], ["Al", 0.3952, 0.6895, 0.4648], ["O", 0.6473, 0.8386, 0.4201], ["O", 0.673, 0.6358, 0.2302], ["O", 0.0096, 0.5468, 0.9705], ["Y", 0.1549, 0.5141, 0.588], ["Al", 0.0917, 0.2745, 0.4604], ["O", 0.8591, 0.7378, 0.4471], ["O", 0.8044, 0.3977, 0.0712], ["Y", 0.878, 0.0454, 0.9206], ["O", 0.016, 0.8784, 0.8858], ["O", 0.3231, 0.2957, 0.225], ["O", 0.7084, 0.4993, 0.598], ["O", 0.7511, 0.9089, 0.9868], ["Al", 0.9269, 0.9854, 0.6449], ["Y", 0.2209, 0.1154, 0.7202], ["O", 0.4773, 0.9655, 0.9137], ["O", 0.6493, 0.8339, 0.6636], ["O", 0.7627, 0.4821, 0.8334], ["Y", 0.9729, 0.2758, 0.7042], ["O", 0.0319, 0.0924, 0.6713], ["O", 0.998, 0.8457, 0.6455], ["Y", 0.7773, 0.7861, 0.144], ["Y", 0.7652, 0.8009, 0.8209], ["O", 0.8528, 0.2536, 0.2794], ["O", 0.0463, 0.0732, 0.0079], ["O", 0.2932, 0.8052, 0.516], ["O", 0.0597, 0.6572, 0.5025], ["O", 0.1028, 0.2642, 0.1111]]}, "structure_after_r2scan": {"lattice_angstrom": [[11.09, 0.042, 0.059], [0.042, 11.399, -0.061], [0.059, -0.061, 11.422]], "sites_fractional": [["O", 0.4433, 0.7332, 0.3239], ["O", 0.2727, 0.6018, 0.4343], ["O", 0.8065, 0.9823, 0.754], ["Y", 0.9935, 0.1306, 0.2064], ["O", 0.4315, 0.9726, 0.3612], ["Al", 0.206, 0.3721, 0.1485], ["O", 0.3681, 0.0127, 0.6167], ["O", 0.1562, 0.7285, 0.2798], ["O", 0.8348, 0.9704, 0.5161], ["Y", 0.0108, 0.5546, 0.3318], ["O", 0.5913, 0.0534, 0.5587], ["Al", 0.0706, 0.8595, 0.2444], ["O", 0.2042, 0.915, 0.7468], ["O", 0.1419, 0.9859, 0.1917], ["Al", 0.759, 0.2775, 0.1621], ["O", 0.3885, 0.2194, 0.7203], ["Al", 0.3446, 0.3375, 0.6384], ["Al", 0.8704, 0.5349, 0.0484], ["Al", 0.9021, 0.8817, 0.4064], ["Al", 0.1384, 0.2065, 0.9692], ["Al", 0.8264, 0.3342, 0.4148], ["O", 0.2686, 0.1305, 0.9176], ["O", 0.6428, 0.281, 0.7124], ["Al", 0.8259, 0.5224, 0.696], ["O", 0.2644, 0.9003, 0.9965], ["O", 0.4054, 0.7757, 0.7312], ["O", 0.3945, 0.1845, 0.4261], ["O", 0.1165, 0.1692, 0.3502], ["O", 0.1376, 0.6644, 0.7547], ["O", 0.0473, 0.7995, 0.0975], ["O", 0.2873, 0.4595, 0.7163], ["Al", 0.0791, 0.6411, 0.081], ["O", 0.792, 0.146, 0.0784], ["O", 0.5803, 0.4756, 0.0045], ["O", 0.9731, 0.4669, 0.6749], ["O", 0.0625, 0.8748, 0.4097], ["Al", 0.5661, 0.5696, 0.1393], ["Y", 0.5437, 0.1174, 0.7499], ["Y", 0.7149, 0.3137, 0.8999], ["O", 0.2794, 0.3892, 0.0103], ["Y", 0.3848, 0.7609, 0.9296], ["O", 0.8395, 0.4868, 0.3875], ["O", 0.7661, 0.6488, 0.9932], ["O", 0.6703, 0.3185, 0.4479], ["O", 0.846, 0.6733, 0.6952], ["Y", 0.1763, 0.4964, 0.8757], ["O", 0.1489, 0.5132, 0.1841], ["Al", 0.4498, 0.0577, 0.4899], ["Y", 0.6105, 0.0389, 0.0662], ["O", 0.9298, 0.6214, 0.1665], ["O", 0.1116, 0.286, 0.8418], ["O", 0.23, 0.6499, 0.0123], ["O", 0.4128, 0.0928, 0.1106], ["Y", 0.3211, 0.6276, 0.2045], ["Al", 0.3181, 0.8723, 0.6519], ["O", 0.5214, 0.6553, 0.5452], ["Y", 0.6958, 0.625, 0.4248], ["Al", 0.6575, 0.5715, 0.9104], ["Al", 0.532, 0.8614, 0.314], ["O", 0.8603, 0.2159, 0.8411], ["O", 0.4651, 0.4874, 0.2256], ["O", 0.1898, 0.2826, 0.5885], ["Al", 0.5438, 0.7218, 0.6823], ["Y", 0.4882, 0.3329, 0.3527], ["O", 0.9362, 0.271, 0.5086], ["Y", 0.4515, 0.3049, 0.061], ["O", 0.9037, 0.9076, 0.2553], ["O", 0.6137, 0.8942, 0.1877], ["O", 0.5681, 0.1939, 0.9361], ["Al", 0.9385, 0.7204, 0.5828], ["Al", 0.1674, 0.7506, 0.4354], ["O", 0.6021, 0.2694, 0.1899], ["O", 0.4653, 0.3862, 0.5491], ["Al", 0.0907, 0.8106, 0.7718], ["O", 0.5923, 0.6771, 0.8233], ["O", 0.1055, 0.4196, 0.419], ["O", 0.4723, 0.679, 0.0764], ["Al", 0.6203, 0.3689, 0.589], ["Al", 0.6789, 0.9266, 0.542], ["Y", 0.2949, 0.1035, 0.2749], ["Al", 0.1074, 0.9196, 0.0168], ["Al", 0.3565, 0.0244, 0.9837], ["Al", 0.3953, 0.6898, 0.4635], ["O", 0.6453, 0.8404, 0.4189], ["O", 0.6761, 0.6343, 0.2295], ["O", 0.0095, 0.5451, 0.9732], ["Y", 0.1563, 0.5149, 0.5872], ["Al", 0.0918, 0.2742, 0.4593], ["O", 0.8564, 0.7389, 0.4507], ["O", 0.805, 0.3968, 0.072], ["Y", 0.8809, 0.0485, 0.9203], ["O", 0.0112, 0.877, 0.8899], ["O", 0.3234, 0.2953, 0.2223], ["O", 0.7083, 0.4986, 0.5967], ["O", 0.7543, 0.9096, 0.9882], ["Al", 0.9212, 0.9871, 0.647], ["Y", 0.2199, 0.1152, 0.7239], ["O", 0.4852, 0.9634, 0.9133], ["O", 0.6491, 0.8341, 0.6622], ["O", 0.7601, 0.4846, 0.83], ["Y", 0.9724, 0.2768, 0.7046], ["O", 0.0275, 0.0922, 0.6749], ["O", 0.9913, 0.8468, 0.6516], ["Y", 0.7778, 0.7861, 0.1431], ["Y", 0.7655, 0.8063, 0.8216], ["O", 0.8563, 0.2595, 0.28], ["O", 0.0524, 0.0728, 0.0057], ["O", 0.2918, 0.8039, 0.5173], ["O", 0.0592, 0.6584, 0.505], ["O", 0.1013, 0.264, 0.1103]]}, "run_times": ["r²SCAN and HSE06 on the channel's crystal in our DFT code (8 atoms): 46 s on 16 vCPUs (Intel Xeon).", "melt, quench and vibrations of the glass with PET-MAD, 6 runs (110 atoms): 780 to 2,327 s each on 4 vCPUs (AMD EPYC, Intel Xeon).", "r²SCAN relaxation of the glass in our DFT code, 6 runs (110 atoms): 88 to 298 s each on 16 vCPUs (AMD EPYC, Intel Xeon).", "levels of the glass in our DFT code, once with HSE06 and twice with dielectric-dependent PBE0, 6 runs (110 atoms): 151 to 569 s each on 16 vCPUs (AMD EPYC).", "melt and quench of the insulator on the channel with PET-MAD, 10 runs (245 atoms): 569 to 1,278 s each on 16 vCPUs (AMD EPYC, Intel Xeon).", "r²SCAN relaxation of the stack in our DFT code, 10 runs (245 atoms): 190 to 806 s each on 16 vCPUs (AMD EPYC, Intel Xeon)."]}